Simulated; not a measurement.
{"formula": "C12H8Ag3N3O7", "space_group": "P-1", "property": "band gap", "method": {"name": "HSE06, without phonons or spin–orbit coupling, but for the values that name the coupling", "program": "dft", "known_error": "In our tests on 80 compounds of Cu or Ag, HSE06 missed the measured gap by 0.35 eV on average, and was usually too narrow."}, "notes": ["Coordinates of k are in the reciprocal axes of the conventional cell."], "structure": {"cell": {"a": 7.91, "b": 10.168, "c": 10.408, "alpha": 64.44, "beta": 71.38, "gamma": 82.15}, "sites": [["Ag", "2i", 0.0117, 0.369, 0.4746], ["Ag", "2i", 0.2504, 0.1224, 0.5019], ["Ag", "2i", 0.3616, 0.3882, 0.5131], ["C", "2i", -0.0022, 0.0793, 0.2023], ["C", "2i", 0.0288, 0.8161, 0.0455], ["C", "2i", 0.0466, 0.2678, 0.7893], ["C", "2i", 0.0699, 0.1615, 0.0513], ["C", "2i", 0.1963, 0.8801, 0.986], ["C", "2i", 0.2285, 0.3609, 0.1887], ["C", "2i", 0.2414, 0.5356, 0.923], ["C", "2i", 0.2592, 0.9625, 0.8339], ["C", "2i", 0.3099, 0.4169, 0.0226], ["C", "2i", 0.33, 0.5847, 0.7723], ["C", "2i", 0.457, 0.5953, 0.1861], ["C", "2i", 0.462, 0.3502, 0.9657], ["O", "2i", 0.0569, 0.7152, 0.2866], ["O", "2i", 0.1023, 0.4339, 0.2357], ["O", "2i", 0.14, 0.8752, 0.4901], ["O", "2i", 0.2064, 0.3088, 0.7425], ["O", "2i", 0.2982, 0.2469, 0.2647], ["O", "2i", 0.3315, 0.7207, 0.4303], ["O", "2i", 0.4235, 0.9072, 0.4407], ["N", "2i", 0.1642, 0.9828, 0.7409], ["N", "2i", 0.2982, 0.8351, 0.4526], ["N", "2i", 0.4793, 0.5221, 0.7178], ["H", "2i", 0.0704, 0.0601, 0.2812], ["H", "2i", 0.1223, 0.5904, 0.9618], ["H", "2i", 0.2029, 0.2058, 1.0079], ["H", "2i", 0.274, 0.8692, 0.0588], ["H", "2i", 0.2795, 0.6775, 0.6931], ["H", "2i", 0.3364, 0.6434, 0.2335], ["H", "2i", 0.388, 1.0159, 0.7829], ["H", "2i", 0.4828, 0.7421, 0.9583]], "relaxed_in": "r²SCAN+rVV10", "starting_structure": "a measured one from the Crystallography Open Database"}, "values": {"band_gap_eV": 3.17, "gap_type": "indirect", "valence_top_at": "zone-boundary point k = (0, 0.5, 0.5)", "conduction_bottom_at": "zone-boundary point k = (0.5, 0.5, 0.5)", "least_direct_gap_eV": 3.21, "least_direct_gap_at": "zone-boundary point k = (0.5, 0.5, 0.5)", "band_gap_with_spin_orbit_eV": 3.15}, "ground_state": {"method": "r²SCAN+rVV10", "program": "dft", "energy_above_hull_meV_per_atom": 361, "band_gap_eV": 2.0, "magnetic_order": "none"}, "notes_on_the_results": {"notes": ["The gap with spin–orbit coupling is HSE06's, less the 0.02 eV that the coupling takes from the gap in r²SCAN on this structure.", "The remaining notes are on the crystal's structure and ground state.", "Its volume ends 6% smaller than in the measured structure from which it began. The calculation leaves out thermal and zero-point expansion."]}, "run_times": {"this_property": ["HSE06 single point with band energies (66 atoms, 12 k-points, bands at 4 k-points): 39 s on 32 vCPUs (AMD EPYC).", "r²SCAN single point, 2 runs (66 atoms): 13 s (18 k-points) and 27 s (60 k-points) on 16 vCPUs (AMD EPYC).", "r²SCAN single point with band energies, 3 runs (66 atoms, 18 k-points): from 13 s (bands at 8 k-points) to 37 s (bands at 65 k-points) on 16 vCPUs (AMD EPYC), summing to 72 s.", "r²SCAN+SOC single point with band energies (66 atoms, 18 k-points, with a search for the band edges over many further k-points): 54 s on 16 vCPUs (AMD EPYC).", "Together these used 65 vCPU-minutes.", "Of these, the runs added for a study of the band edges with spin–orbit coupling (methods run: r²SCAN, r²SCAN+SOC) used 44 vCPU-minutes.", "A calculation may also rest on runs that weren't added for it."]}}